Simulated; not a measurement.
{"formula": "ZnPtAsO6", "space_group": "P-31c", "property": "surface energy and work function", "of": {"face": "(1 0 -1 0)", "termination": "AsO2 (out of PtAsO2), with 2 O at 1.28 Å, Pt (out of PtAsO2) at 1.41 Å and 2 O at 2.76 Å beneath it as cut"}, "method": {"name": "r²SCAN on a slab", "program": "dft", "known_error": "In our r²SCAN tests on four faces of Fe and Ni, work functions were 0.25 to 1.0 eV too low, and Fe's mean surface energy matched measurement; other magnets' are untested."}, "notes": ["The slab was started in the crystal's magnetic order, and no other was tried at the face.", "The surface stress is rough: in our test on one face of a metal, it went from 0.8 to 1.9 N/m with the mesh and the thickness.", "The cut isn't flat, but goes round some atoms.", "The cut breaks 9.2 As–O (1.84 Å) and 9.2 Zn–O (2.12 Å) bonds per nm², for the two new faces together.", "The slab is bare and stoichiometric. A learned potential (PET-OMat) chose its cut and starting positions, from which r²SCAN relaxed it. A reconstruction may have been missed, and no other thickness was tried.", "The values leave out spin–orbit coupling.", "The remaining notes are on the crystal's structure and ground state.", "Without a U, r²SCAN can turn an insulating oxide or halide with moments into a metal.", "r²SCAN can give a metal moments that are too large, or that the real one lacks, and can choose the wrong order."], "caution": "The crystal's structure or ground state is in some doubt; see the notes after the results.", "values": {"surface_energy_J_per_m2": 1.05, "work_function_eV": 6.54, "tensile_surface_stress_averaged_over_directions_N_per_m": -1.1, "outer_atoms_move_out_from_slab_middle_A": {"O": 0.2, "As": -0.41}}, "structure": {"cell": {"a": 4.986, "c": 8.746}, "sites": [["Zn", "2b", 0, 0, 0], ["Pt", "2c", "1/3", "2/3", 0.25], ["As", "2d", "2/3", "1/3", 0.25], ["O", "12i", 0.0201, 0.3638, 0.634]], "relaxed_in": "r²SCAN", "starting_structure": "a calculated one from the Alexandria database", "slab": {"atoms": 54, "thickness_A": 13.0, "surface_cell": {"a": 4.99, "b": 8.75, "gamma": 90.0}}}, "ground_state": {"method": "r²SCAN", "program": "dft", "energy_above_hull_meV_per_atom": 66, "magnetic_order": "ferromagnetic"}, "notes_on_the_results": {"notes": ["The remaining notes are on the crystal's structure and ground state.", "The Pt ions lie on a symmetry axis and, by a rough count from the net moment, may have their d level partly filled. Uniform strains that split it led to no clearly lower state, but no run started from a Jahn–Teller distortion that alternates from ion to ion. So r²SCAN could have missed a gap that needs such a distortion, or an order of the orbitals or charges.", "Spin–orbit coupling takes the ground state's density of states at the Fermi level from 0.36 to 0.49 per eV per atom."]}, "run_times": {"this_property": ["The learned potential PET-OMat, first guess at the structure, which DFT may not use (18 atoms): 8 s on 4 vCPUs (AMD EPYC).", "The learned potential PET-OMat, screening and relaxations of candidate slabs, 4 runs: from 76 s (at most 96 atoms, 1 face) to 5.6 min (at most 96 atoms, 11 faces) on 16 vCPUs, summing to 16 min.", "r²SCAN relaxation in a fixed cell, 4 runs (spin-polarised, cell with vacuum): from 1.9 min (54 atoms, 40 k-points, 7 steps) to 4.8 min (72 atoms, 24 k-points, 9 steps) on 16 vCPUs (AMD EPYC), summing to 12 min.", "r²SCAN single point, 7 runs (spin-polarised): from 83 s (18 atoms, 1,210 k-points) to 5.5 min (72 atoms, 55 k-points, cell with vacuum) on 16 vCPUs (AMD EPYC), summing to 19 min.", "Together these used 13 vCPU-hours.", "These runs were for 4 cuts of its faces together."]}}